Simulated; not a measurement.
{"material": "amorphous Ge₈Sb₂Te₁₁", "nominal_atomic_percent": {"Ge": 38.1, "Sb": 9.52, "Te": 52.38}, "how_its_cells_were_made": "A learned potential (a NEP) cooled 6 melts of about 102 atoms (starting temperature 1200 K) at 0.7 to 6.3 K/ps, under 0.3 GPa, and another, PET-MAD, annealed them. VASP, in r²SCAN+rVV10 without spin, then relaxed each glass's atoms and volume at 0 K. The melts were cooled under a load, which was chosen to bring six trial glasses near their measured densities. So fast a quench leaves more disorder than a real glass has, and the composition may really crystallise or unmix.", "cell": "Number 6 of 6. One cell's values scatter about the glass's.", "atoms_in_the_cell": {"Ge": 38, "Sb": 10, "Te": 52}, "structure": {"method": "A learned potential's quench, last relaxed in r²SCAN+rVV10 by our DFT code.", "cubic_cell_side_angstrom": 14.645, "positions_angstrom": {"Ge": [[8.95, 11.72, 3.03], [11.88, 2.09, 6.71], [4.59, 1.93, 11.8], [6.81, 14.21, 12.49], [6.95, 10.11, 2.03], [14.1, 0.87, 3.64], [11.03, 5.82, 1.38], [3.46, 9.99, 7.32], [5.69, 14.41, 3.83], [8.85, 12.08, 7.31], [2.57, 5.84, 10.08], [4.93, 11.14, 13.55], [5.22, 7.02, 2.65], [3.61, 2.41, 14.12], [0.99, 10.21, 11.5], [1.46, 1.64, 0.5], [11.97, 13.49, 10.25], [5.36, 3.51, 3.0], [5.66, 14.47, 8.32], [8.64, 9.09, 5.16], [8.94, 1.57, 4.52], [10.93, 11.77, 8.81], [3.27, 10.11, 2.07], [13.22, 11.33, 2.54], [7.6, 10.67, 10.81], [0.67, 0.76, 7.62], [13.51, 7.15, 12.7], [8.79, 4.72, 6.13], [1.06, 5.83, 13.63], [14.48, 9.99, 0.7], [4.23, 12.74, 9.57], [8.51, 6.45, 10.04], [13.24, 6.88, 2.32], [3.16, 13.2, 5.64], [12.56, 2.3, 0.3], [14.32, 9.16, 9.46], [10.92, 3.32, 13.04], [9.43, 1.93, 9.23]], "Sb": [[0.97, 8.33, 4.75], [0.64, 3.28, 4.4], [13.59, 13.13, 13.64], [10.87, 13.04, 12.63], [5.91, 3.5, 8.96], [8.14, 7.6, 14.09], [7.25, 4.8, 13.93], [3.21, 3.75, 7.85], [10.33, 8.11, 8.69], [3.19, 5.19, 3.29]], "Te": [[9.36, 3.53, 0.61], [10.83, 11.24, 1.18], [10.35, 10.18, 10.9], [2.31, 1.82, 10.39], [12.88, 9.0, 4.0], [13.11, 6.83, 10.08], [0.75, 4.08, 11.05], [2.95, 1.33, 6.16], [1.67, 14.61, 2.46], [5.54, 1.67, 1.1], [12.19, 0.2, 1.93], [12.76, 10.27, 7.62], [1.41, 8.08, 7.7], [13.73, 14.1, 5.77], [7.74, 13.73, 9.97], [8.28, 14.38, 2.71], [7.62, 11.66, 13.41], [13.61, 5.56, 4.61], [0.04, 3.7, 1.29], [10.8, 3.34, 4.2], [10.26, 6.98, 5.77], [12.1, 1.37, 9.67], [7.25, 5.34, 2.73], [7.89, 9.45, 7.82], [3.56, 4.93, 14.62], [9.6, 0.72, 13.42], [13.31, 9.83, 12.96], [8.55, 4.13, 11.41], [9.45, 0.39, 6.79], [6.83, 6.0, 8.02], [0.99, 7.64, 1.32], [5.64, 9.05, 4.23], [14.51, 3.34, 7.21], [6.34, 2.19, 5.14], [1.95, 11.25, 14.57], [5.09, 12.08, 1.55], [9.61, 7.85, 2.34], [3.93, 13.49, 12.15], [1.73, 11.08, 4.16], [6.89, 7.98, 11.54], [11.04, 6.39, 13.39], [2.04, 12.29, 7.98], [4.79, 4.72, 11.29], [4.47, 10.15, 9.88], [2.37, 7.72, 12.1], [10.46, 11.37, 5.19], [10.6, 4.2, 8.11], [14.47, 12.91, 10.85], [4.02, 5.79, 5.92], [5.82, 12.71, 6.18], [14.3, 1.18, 13.19], [5.37, 8.25, 0.29]]}}, "density": {"method": "The volume that VASP's r²SCAN+rVV10 gave after the learned potential's quench.", "known_error": "It was about 4% under the measured density in 32 chalcogenide glasses and films.", "g_per_cm3": 5.61}, "thermal_conductivity": {"method": "Calculated by the harmonic theory of Allen and Feldman, in r²SCAN+rVV10 without spin, by our plane-wave PAW DFT code. That relaxed the cell's atoms again at its volume, to 0.003 eV/Å, and found its force constants by perturbation theory, at 300 eV and Γ. They were interpolated to 4×4×4 wavevectors. The long-ranged forces of the Born charges are left out in this cell, where the filled and empty levels at that k-point, which may be a defect's, lie within 0.5 eV, and the levels there are smeared by 0.05 eV. A mode's diffusivity sums its couplings to the others by the heat flux, and we gave that sum's delta function a Gaussian's standard deviation of 0.3 meV, which is four spacings of the lower half of the modes. The modes have Bose–Einstein statistics, and the structure is frozen at every temperature. Anharmonicity, the long free paths of sound waves, any electrons' heat and a film's interfaces are left out.", "known_error": "It usually reads low, and it failed its check on changes. For about 35 chalcogenide glasses and films at room temperature, it gave a median of about 0.75 of the measured value, and 0.6 to 1.15 for eight in ten. Most bulk selenides read about 0.7, as did Ge₂Sb₂Te₅, the best-measured film, while one laboratory's films and two Te-rich glasses mostly read high. It followed the changes among bulk Ge–Ga–Se glasses, but among like tellurides it did worse than assuming none. Other temperatures are unchecked, and many such glasses soften or crystallise below 600 K.", "cautions": ["Some of these results are doubtful; see the notes after them."], "at_300_k_w_per_m_k": 0.168, "along_x_y_and_z_at_300_k_w_per_m_k": [0.164, 0.169, 0.17], "by_temperature_w_per_m_k": {"100 K": 0.157, "150 K": 0.163, "200 K": 0.166, "250 K": 0.167, "300 K": 0.168, "400 K": 0.168, "500 K": 0.169, "600 K": 0.169}, "notes_on_the_results": {"cautions": ["In this cell, some interpolated modes away from Γ are imaginary, and are left out."]}}, "notes_on_the_results": {"remarks": ["3 of the 6 melts showed Bragg peaks at first, and ended amorphous only when cooled again, faster."]}, "run_times": ["r²SCAN+rVV10 relaxation, perturbation theory and Allen–Feldman sums in our DFT code (100 atoms): 1,027 s on 16 vCPUs (AMD EPYC)."]}